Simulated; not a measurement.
{"material": "Ce(111) on SrHfO₃(001) (orthorhombic perovskite structure)", "family": "metal films on oxides and halides", "design": {"metal": "Ce(111)", "substrate": "SrHfO3(001)"}, "method": "The DFT code. r²SCAN+rVV10 with PAW at 450 eV, with spin where the film is Fe, Co, Ni or Cr. A film of four planes (six for Ga, Sb and Bi) is strained to share a cell with the ceramic's slab, usually of up to 140 atoms. PET-MAD picks the best of 16 placings, and DFT relaxes the ceramic's upper half and the film's two nearest planes, with the rest of the film rigid. Barriers use the bulk's HSE06 band edges. Each material's crystal, surface energy and band edges were calculated once beforehand, and aren't among a design's timed runs.", "check_against_measurements": {"summary": "The work of adhesion was compared with published wetting, mostly read at second hand (Harding 1970, Ogino 1973, Li 1992, Gladkikh 2015, and others). Nearly all is of liquid drops, whose works were divided by 0.78, the median ratio of the liquids' measured tensions to the calculated surface energies. On 46 pairs, changes were 0.73 J/m² off, against 0.84 for predicting none, but changes of substrate alone were no better than predicting none, and Fe, Co and Ni on silica came out about 1 J/m² too low. So the least change is supported only for a change of metal. A single contact angle, fitted to all pairs, does better, at 0.60. Pairs that reacted in the laboratory were left out, though some are allowed here, such as Ti on MgO. The angle was not scored, and the height and the barrier are unchecked. Three pairs that were found later, on Y₂O₃ and BaTiO₃, were missed by 0.4 to 0.6 J/m², and leave those figures nearly as they are. Only 16 of the listed crystals were compared, so the rest are unchecked, as are films of Sb, Bi and compounds.", "properties": {"work of adhesion": {"bar": "missed, with an error in a change of 0.73 J/m² where at most 0.45 was allowed, and 73% of signs right where 80% were needed", "least_change_taken_as_resolved": "0.8 J/m²"}}, "failed": {"a work of adhesion's change between two substrates": "an error in a change of 0.68 J/m², against a bar of 0.45 and 0.60 for predicting no change"}}, "no_result": "A structure did not settle.", "run_times": ["search of a film's placings with PET-MAD (120 atoms): 100 s on 16 vCPUs (Intel Xeon).", "r²SCAN+rVV10 relaxation of a slab, 8 runs (40 to 120 atoms): 791 to 6,285 s each on 16 vCPUs (AMD EPYC, Intel Xeon).", "r²SCAN+rVV10 relaxation of a slab (80 atoms): 145 s on 16 vCPUs (Intel Xeon)."]}